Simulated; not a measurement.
{"formula": "Ti4AuGeN2", "space_group": "P-6m2", "property": "plasma frequency and Fermi velocity", "method": {"name": "r²SCAN", "program": "The DFT code and BoltzTraP2 26.3.1", "known_error": "In our tests on 28 metals, its plasma frequencies missed the measured ones by 13% in the median and were mostly too high, most of all in the magnets Fe and FeSn, at 1.7 and 2.6 times the measured."}, "notes": ["BoltzTraP2 interpolated the bands from 2648 irreducible k-points. The sums over the Fermi surface are at 300 K, without spin–orbit coupling. The plasma frequency is Drude's, unscreened. All electrons are taken to have one mean free path λ, which isn't calculated. Correlations that make electrons heavier are left out."], "structure": {"cell": {"a": 3.028, "c": 13.129}, "sites": [["Ti", "2g", 0, 0, 0.3435], ["Ti", "2h", "1/3", "2/3", 0.17], ["Au", "1a", 0, 0, 0], ["Ge", "1d", "1/3", "2/3", 0.5], ["N", "2i", "2/3", "1/3", 0.2545]], "relaxed_in": "r²SCAN", "starting_structure": "a calculated one from the Open Quantum Materials Database"}, "values": {"plasma_frequency_eV": 3.52, "rms_fermi_velocity_1e5_m_per_s": 3.88, "resistivity_times_mean_free_path_1e-16_ohm_m2": 16.8, "lowest_plasma_frequency_eV": 1.93, "highest_plasma_frequency_eV": 4.08, "resistivity_times_mean_free_path_along_best_axis_1e-16_ohm_m2": 12.6, "resistivity_times_mean_free_path_along_worst_axis_1e-16_ohm_m2": 48.5}, "ground_state": {"method": "r²SCAN", "program": "dft", "energy_above_hull_meV_per_atom": 53, "magnetic_order": "none"}, "notes_on_the_results": {"notes": ["The plasma frequency is 4.08 eV in the ab plane and 1.93 along c, with a root mean square of 3.52. On their own k-mesh, these sums have 0.41 states per eV and atom at the Fermi level.", "The resistivity times λ is 12.6 × 10⁻¹⁶ Ω m² in the ab plane and 48.5 along c, with a harmonic mean of 16.8."]}, "run_times": {"this_property": ["r²SCAN single point with band energies, 2 runs (8 atoms, 507 k-points): 17 s (bands at 81 k-points) and 22 s (bands at 156 k-points) on 4 vCPUs (AMD EPYC).", "r²SCAN single point with band energies, 8 runs (8 atoms, 507 k-points): from 12 s (bands at 364 k-points) to 22 s (bands at 1,324 k-points) on 16 vCPUs (AMD EPYC), summing to 2.1 min.", "BoltzTraP2, band interpolation and Boltzmann transport, 5 runs (8 atoms, 6 bands): from 4 s (81 irreducible k-points) to 61 s (2,648 irreducible k-points) on 4 vCPUs (AMD EPYC), summing to 85 s.", "Together these used 42 vCPU-minutes."]}}